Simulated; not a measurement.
{"formula": "C6H11O5N", "space_group": "P1", "property": "electric field gradients and quadrupole couplings", "method": {"name": "r²SCAN+rVV10", "program": "dft", "known_error": "In our tests on 74 crystals, 83 quadrupole couplings of various elements lay typically 10% from the measured ones, and within 25% four times in five, though small ones can be far off."}, "notes": ["The gradients are for atoms at rest. Vzz is the tensor's principal value of largest size. A coupling is the size of eQVzz/h, for the isotope's tabulated quadrupole moment Q (Stone, IAEA, INDC(NDS)-0833, 2021). A site's number counts its element's sites in the structure's order.", "Our tests had no ²H, and no ¹⁴N in a molecule. Where water or a CH₃, NH₃ or NH₄ group turns, a measured coupling is an average, and can be far smaller.", "The remaining notes are on the crystal's structure and ground state.", "In a crystal of molecules, the gap in r²SCAN+rVV10 was typically 35 to 45% narrower than by G₀W₀ in our tests."], "caution": "Some of these results are doubtful; see the notes after them.", "values": {"sites": {"C1": {"Vzz_1e21_V_per_m2": 3.48, "asymmetry": 0.16}, "C2": {"Vzz_1e21_V_per_m2": 3.38, "asymmetry": 0.49}, "C3": {"Vzz_1e21_V_per_m2": 2.85, "asymmetry": 0.43}, "C4": {"Vzz_1e21_V_per_m2": 3.93, "asymmetry": 0.21}, "C5": {"Vzz_1e21_V_per_m2": 3.72, "asymmetry": 0.46}, "C6": {"Vzz_1e21_V_per_m2": 3.67, "asymmetry": 0.18}, "H1": {"Vzz_1e21_V_per_m2": 2.6, "asymmetry": 0.07, "isotope": "2H", "quadrupole_coupling_size_MHz": 0.179, "highest_NQR_line_MHz": 0.138}, "H2": {"Vzz_1e21_V_per_m2": 2.64, "asymmetry": 0.05, "isotope": "2H", "quadrupole_coupling_size_MHz": 0.182, "highest_NQR_line_MHz": 0.139}, "H3": {"Vzz_1e21_V_per_m2": 2.56, "asymmetry": 0.04, "isotope": "2H", "quadrupole_coupling_size_MHz": 0.177, "highest_NQR_line_MHz": 0.135}, "H4": {"Vzz_1e21_V_per_m2": 2.56, "asymmetry": 0.05, "isotope": "2H", "quadrupole_coupling_size_MHz": 0.177, "highest_NQR_line_MHz": 0.135}, "H5": {"Vzz_1e21_V_per_m2": 3.17, "asymmetry": 0.18, "isotope": "2H", "quadrupole_coupling_size_MHz": 0.219, "highest_NQR_line_MHz": 0.174}, "H6": {"Vzz_1e21_V_per_m2": 2.09, "asymmetry": 0.03, "isotope": "2H", "quadrupole_coupling_size_MHz": 0.145, "highest_NQR_line_MHz": 0.11}, "H7": {"Vzz_1e21_V_per_m2": 2.62, "asymmetry": 0.07, "isotope": "2H", "quadrupole_coupling_size_MHz": 0.181, "highest_NQR_line_MHz": 0.139}, "H8": {"Vzz_1e21_V_per_m2": 2.85, "asymmetry": 0.19, "isotope": "2H", "quadrupole_coupling_size_MHz": 0.197, "highest_NQR_line_MHz": 0.157}, "H9": {"Vzz_1e21_V_per_m2": 2.52, "asymmetry": 0.07, "isotope": "2H", "quadrupole_coupling_size_MHz": 0.174, "highest_NQR_line_MHz": 0.134}, "H10": {"Vzz_1e21_V_per_m2": 3.37, "asymmetry": 0.16, "isotope": "2H", "quadrupole_coupling_size_MHz": 0.233, "highest_NQR_line_MHz": 0.184}, "H11": {"Vzz_1e21_V_per_m2": 2.65, "asymmetry": 0.06, "isotope": "2H", "quadrupole_coupling_size_MHz": 0.183, "highest_NQR_line_MHz": 0.14}, "O1": {"Vzz_1e21_V_per_m2": -16.4, "asymmetry": 0.97, "isotope": "17O", "quadrupole_coupling_size_MHz": 10.1, "highest_NQR_line_MHz": 2.69}, "O2": {"Vzz_1e21_V_per_m2": -11.6, "asymmetry": 0.76, "isotope": "17O", "quadrupole_coupling_size_MHz": 7.21, "highest_NQR_line_MHz": 1.98}, "O3": {"Vzz_1e21_V_per_m2": -15.7, "asymmetry": 0.98, "isotope": "17O", "quadrupole_coupling_size_MHz": 9.71, "highest_NQR_line_MHz": 2.57}, "O4": {"Vzz_1e21_V_per_m2": -12.6, "asymmetry": 0.4, "isotope": "17O", "quadrupole_coupling_size_MHz": 7.79, "highest_NQR_line_MHz": 2.27}, "O5": {"Vzz_1e21_V_per_m2": 16.1, "asymmetry": 0.97, "isotope": "17O", "quadrupole_coupling_size_MHz": 9.96, "highest_NQR_line_MHz": 2.65}, "N": {"Vzz_1e21_V_per_m2": -2.63, "asymmetry": 0.97, "Vzz_axis": "at 43° to the line to its nearest atom, an H", "isotope": "14N", "quadrupole_coupling_size_MHz": 1.3, "highest_NQR_line_MHz": 1.29}}}, "structure": {"cell": {"a": 5.387, "b": 5.767, "c": 6.48, "alpha": 103.04, "beta": 104.6, "gamma": 103.73}, "sites": [["C", "1a", 0, 0, 0], ["C", "1a", 0.0159, 0.7896, 0.1052], ["C", "1a", 0.0889, 0.9239, 0.3574], ["C", "1a", 0.2344, 0.201, 0.3931], ["C", "1a", 0.5213, 0.2959, 0.5507], ["C", "1a", 0.7272, 0.0466, 0.9826], ["H", "1a", 0.0265, 0.9624, 0.8353], ["H", "1a", 0.1137, 0.3127, 0.451], ["H", "1a", 0.1988, 0.3868, 0.1423], ["H", "1a", 0.2226, 0.8413, 0.4537], ["H", "1a", 0.3107, 0.7489, 0.9755], ["H", "1a", 0.4104, 0.2189, 0.1358], ["H", "1a", 0.5149, 0.2795, 0.7146], ["H", "1a", 0.5901, 0.6603, 0.6689], ["H", "1a", 0.6389, 0.1808, 0.4925], ["H", "1a", 0.7812, 0.7469, 0.4334], ["H", "1a", 0.8206, 0.6445, 0.0468], ["O", "1a", 0.2135, 0.6768, 0.0677], ["O", "1a", 0.5215, 0.8699, 0.847], ["O", "1a", 0.6507, 0.5468, 0.5672], ["O", "1a", 0.7238, 0.2475, 0.1015], ["O", "1a", 0.8572, 0.9141, 0.4224], ["N", "1a", 0.2261, 0.2204, 0.1629]], "relaxed_in": "r²SCAN+rVV10", "starting_structure": "a measured one from the Crystallography Open Database"}, "ground_state": {"method": "r²SCAN+rVV10", "program": "dft", "energy_above_hull_meV_per_atom": 180, "magnetic_order": "none"}, "notes_on_the_results": {"notes": ["By Löwdin's projections, N's p orbital along the axis of Vzz holds 1.42 electrons, and the two across it 1.27 each on average. These counts move charge from anions to cations, so they compare only between sites with like neighbours, and to about 0.03 electron. In our tests an imbalance of under 0.2 electron followed the gradient poorly.", "Where the asymmetry is near 1, Vzz's sign and axis say little."]}, "run_times": {"this_property": ["r²SCAN+rVV10 single point with electric field gradients (23 atoms, 245 k-points): 15 s on 16 vCPUs (AMD EPYC).", "r²SCAN+rVV10 single point (23 atoms, 245 k-points): 16 s on 16 vCPUs (AMD EPYC).", "Together these used 8.3 vCPU-minutes."]}}